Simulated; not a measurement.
{"formula": "Li5NiF8", "space_group": "Cmmm", "property": "Bader charges", "method": {"name": "r²SCAN+U (U = 2.4 eV on Ni), with Bader's analysis of the density", "program": "our DFT code", "known_error": "In our tests on over 100 crystals, our DFT code's and VASP's mean charges of an element differed by 0.01 e in the median, and by about 0.3 e at most, in perchlorates, where our DFT code's match a calculation with all the electrons."}, "notes": ["Sites are numbered by element in the order of the structure's list, and are given only where an element's atoms differ by 0.05 e or more.", "A Bader charge is not an oxidation state: in a salt it's usually smaller, and in an alloy it also counts how the atoms share the space.", "Our own script averages the atoms' charges, and gives any maximum of the density on a bond between two like atoms of a non-metal or metalloid to those atoms.", "The remaining notes are on the crystal's structure and ground state.", "In our tests on five chlorides and bromides, the gap in r²SCAN with a U was up to 1.5 eV too narrow. We have tested no fluoride, whose gap may be several eV too narrow.", "r²SCAN+U can choose the wrong magnetic order, or give one to a crystal that really has none."], "caution": "The crystal's structure or ground state is in some doubt; see the notes after the results.", "values": {"mean_charges_e": {"Li": 0.92, "Ni": 1.7, "F": -0.79}, "charges_of_unlike_sites_e": {"F1": -0.9, "F2": -0.83, "F3": -0.71}, "mean_basin_volumes_Å3": {"Li": 2.9, "Ni": 6.9, "F": 14.0}}, "structure": {"cell": {"a": 5.575, "b": 8.479, "c": 5.667}, "sites": [["Li", "2a", 0, 0, 0], ["Li", "8m", 0.25, 0.25, 0.2384], ["Ni", "2d", 0, 0, 0.5], ["F", "4i", 0, 0.2302, 0], ["F", "4j", 0, 0.2337, 0.5], ["F", "8o", 0.2252, 0, 0.2694]], "relaxed_in": "r²SCAN+U (U = 2.4 eV on Ni)", "starting_structure": "a calculated one, made by putting other elements into a structure from the Materials Project or the Crystallography Open Database and relaxing it with the learned potential PET-OMat"}, "ground_state": {"method": "r²SCAN+U", "program": "our DFT code", "energy_above_hull_meV_per_atom": 26, "magnetic_order": "ferromagnetic", "kind_of_order_is_decided_in_this_method": false}, "notes_on_the_results": {"notes": ["The remaining notes are on the crystal's structure and ground state.", "The magnetic order is undecided, since the lowest states are too close to rank with confidence.", "The gap depends on the order: in r²SCAN+U and on the same k-points, another state, with opposed spins and no net moment, has a gap that is 0.18 eV wider."]}, "run_times": {"this_property": ["Our DFT code, r²SCAN+U single point with Bader charges (14 atoms, 300 k-points, spin-polarised): 16 s on 16 vCPUs (Intel Xeon)."]}}